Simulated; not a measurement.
{"formula": "EuSb2F12", "space_group": "C2", "property": "Bader charges", "method": {"name": "r²SCAN+rVV10, with Bader's analysis of the density", "program": "our DFT code", "known_error": "In our tests on over 100 crystals, our DFT code's and VASP's mean charges of an element differed by 0.01 e in the median, and by about 0.3 e at most, in perchlorates, where our DFT code's match a calculation with all the electrons."}, "notes": ["Sites are numbered by element in the order of the structure's list, and are given only where an element's atoms differ by 0.05 e or more.", "A Bader charge is not an oxidation state: in a salt it's usually smaller, and in an alloy it also counts how the atoms share the space.", "Our own script averages the atoms' charges, and gives any maximum of the density on a bond between two like atoms of a non-metal or metalloid to those atoms.", "Electrons between the atoms, as in an electride, count as an atom's unless the density has a maximum there.", "The values leave out spin–orbit coupling.", "The remaining notes are on the crystal's structure and ground state.", "r²SCAN can make the volume of a compound of divalent Eu 5% too small.", "Going by its formulas, the lowest mixture of competing phases holds more trivalent Eu than the crystal does. r²SCAN binds that ion too weakly, and so puts the crystal too low against that mixture, by up to about 40 meV per atom."], "caution": "The crystal's structure or ground state is in some doubt; see the notes after the results.", "values": {"mean_charges_e": {"Eu": 1.83, "Sb": 3.36, "F": -0.71}, "charges_of_unlike_sites_e": {"F1": -0.75, "F2": -0.75, "F3": -0.75, "F4": -0.68, "F5": -0.67, "F6": -0.67}, "mean_basin_volumes_Å3": {"Eu": 18.9, "Sb": 8.5, "F": 15.5}}, "structure": {"cell": {"a": 5.224, "b": 8.94, "c": 9.694, "beta": 100.84}, "sites": [["Eu", "2a", 0, 0, 0], ["Sb", "4c", 0.0976, 0.6649, 0.2823], ["F", "4c", 0.0753, 0.5161, 0.8525], ["F", "4c", 0.1094, 0.8031, 0.8515], ["F", "4c", 0.1657, 0.1781, 0.8524], ["F", "4c", 0.183, 0.6545, 0.6241], ["F", "4c", 0.2, 0.0117, 0.6247], ["F", "4c", 0.2295, 0.3262, 0.6215]], "relaxed_in": "r²SCAN+rVV10", "starting_structure": "a guess, made by putting other elements into another crystal's structure, and relaxing or resizing it with learned potentials"}, "ground_state": {"method": "r²SCAN+rVV10", "program": "our DFT code", "energy_above_hull_meV_per_atom": 51, "magnetic_order": "ferromagnetic", "kind_of_order_is_decided_in_this_method": false}, "notes_on_the_results": {"notes": ["The remaining notes are on the crystal's structure and ground state.", "The crystal's relaxation moved far from the starting structure.", "The crystal's relaxation began in space group P1 with 15 atoms in the primitive cell, and ended within 0.03 Å of the higher symmetry of space group C2.", "The magnetic order is undecided, since the lowest states are too close to rank with confidence.", "r²SCAN puts europium's filled 4f states too high, which often closes a gap, and then makes its magnetic order unreliable. In that functional the crystal's electrons nearly fill whole bands, so the real one may well be a semiconductor.", "Spin–orbit coupling takes the ground state's density of states at the Fermi level from 0.18 to 0.00 per eV per atom.", "r²SCAN+rVV10 can choose the wrong magnetic order in a metal."]}, "run_times": {"this_property": ["Our DFT code, r²SCAN+rVV10 single point with Bader charges (15 atoms, 480 k-points, spin-polarised): 4.2 min on 16 vCPUs (Intel Xeon)."]}}